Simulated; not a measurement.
{"formula": "Li2ScIO6", "space_group": "R3", "property": "point defect", "of": {"defect": "C on O's site", "site": ["O", "9b", 0.0116, 0.3794, 0.4465]}, "method": {"name": "r²SCAN supercell at one k-point, searched from several starting structures in PBEsol, relaxed in VASP, given its energies by single points in our DFT code, corrected for its size, and set against HSE06's band edges", "program": "VASP 6.6.1 for the supercells' structures, with our DFT code for their energies, our DFT code for the band edges and the permittivity, and pydefect 0.10.1 for the correction", "known_error": "Twenty-four acceptors' levels were 0.26 eV from measured ones on average, and mostly too deep; formation energies were 0.5 eV off for Schottky and Frenkel pairs, nearly all in halides, and a like calculation of neutral oxygen vacancies was 0.8 eV off. All those tests but the oxygen vacancies' had VASP's energies for the supercells, and not our DFT code's. The cells weren't relaxed again in our DFT code, which would usually change the energies only slightly. A capture's relaxation and emission peak are more sensitive to that."}, "notes": ["The remaining notes are on the crystal's structure and ground state.", "The gap in r²SCAN is typically 20 to 30% too narrow, by our tests."], "caution": "Some of these results are doubtful; see the notes after them.", "values": {"host_band_gap_eV": 4.67, "stable_charges": [4, 2, 1, 0], "further_charges_may_be_stable": true, "transition_levels": [{"charges": "+4/+2", "above_valence_band_eV": 1.57, "below_conduction_band_eV": 3.1}, {"charges": "+2/+1", "above_valence_band_eV": 2.81, "below_conduction_band_eV": 1.85}, {"charges": "+1/0", "above_valence_band_eV": 3.0, "below_conduction_band_eV": 1.67}], "formation_energy_with_fermi_level_at_valence_band_top_eV": {"+4": 0.05, "+3": 1.68, "+2": 3.18, "+1": 6.0, "0": 8.99}, "formation_energy_with_fermi_level_in_mid_gap_eV": 7.85, "growth_for_these_energies": {"chemical_potentials_from_elements_at_0_K_eV": {"C": -4.38, "O": -0.18}, "in_equilibrium_with": ["I₂ gas at 1000 K and 1 bar", "solid Sc₂O₃ from the Materials Project", "solid Li₅IO₆ (structure by analogy)", "solid Li₂CO₃ from the Materials Project"]}, "unpaired_electrons": {"+4": 0, "+2": 0, "+1": 1, "0": 0}}, "structure": {"cell": {"a": 5.124, "c": 13.735}, "sites": [["Li", "3a", 0, 0, 0], ["Li", "3a", 0, 0, 0.4889], ["Sc", "3a", 0, 0, 0.2123], ["I", "3a", 0, 0, 0.706], ["O", "9b", 0.0116, 0.3794, 0.4465], ["O", "9b", 0.0502, 0.6836, 0.2892]], "relaxed_in": "r²SCAN", "starting_structure": "a calculated one from the Alexandria database"}, "ground_state": {"method": "r²SCAN", "program": "our DFT code", "energy_above_hull_meV_per_atom": 0, "magnetic_order": "none"}, "notes_on_the_results": {"notes": ["Charges from +4 to −2 were calculated, in a supercell of 80 atoms whose images lie 10.2 Å apart. There, at one mean-value k-point, away from Γ, VASP relaxed 25 defect structures with PBEsol, and then, with r²SCAN, the best at each charge that the defect held. A relaxation stops, often at its first step in the second functional, once it is predicted to gain under 4 meV more in the first or 8 meV in the second, and that gain is counted. One that runs out of steps may have up to 50 meV left. The size correction (after Kumagai and Oba) uses a static permittivity of 13.2 to 19.9 by axis. Of two sites it is on the one that is lowest at a charge of −2, by 0.45 eV in PBEsol. Its other charges were started only there, and on another site its levels may differ.", "Aligned by the mean electrostatic potential, HSE06's valence-band top lies 0.84 eV below r²SCAN's, and its conduction-band bottom 0.44 eV above r²SCAN's, whose gap is 3.39 eV with the supercell's settings. These values leave out spin–orbit coupling, which hardly changes the ground state's gap. Unless it is said below, a deep level stays put while those edges move, so its depth changes by that edge's shift.", "The formation energies and levels are from single points in our DFT code with r²SCAN, at the same k-point, on the structures that VASP relaxed: the perfect cell's and the defect's at charges of +4, +3, +2, +1, 0, −1 and −2. The elements' energies are our DFT code's too, as the chemical potentials are. The structures, the spins, the orbitals that decide which states count and the relaxation that follows a capture are VASP's. So are r²SCAN's own gap and band edges above, and the energy by which the perfect crystal traps a carrier, which therefore compares only roughly with the energies here.", "The level (+4/+2) takes more than one electron at once, but there the charge +3 lies 0.06 eV higher, so near that a negative U isn't shown.", "At a charge of −2, it has 2 O at 1.27 to 1.33 Å, 1 Sc at 2.35 Å and 1 Li at 2.47 Å, where O had 1 I at 1.87 Å, 2 Li at 2.00 to 2.28 Å and 1 Sc at 2.15 Å (of which 1 Li is now 3.82 Å away and 1 I is now 2.56 Å away), and lies 1.6 Å off the site, and one Li atom has moved 1.3 Å away from the defect's site. At a charge of 0, it has 2 O at 1.28 to 1.31 Å and 1 Sc at 2.32 Å, where O had 1 I at 1.87 Å, 2 Li at 2.00 to 2.28 Å and 1 Sc at 2.15 Å (of which 2 Li are now 2.53 to 3.85 Å away and 1 I is now 2.59 Å away), and lies 1.6 Å off the site, and one Li atom has moved 1.3 Å away from the defect's site. At a charge of +1, with one unpaired electron and 49% of the atoms' spin on one C, it has 2 O at 1.25 Å and 1 Li at 2.34 Å, where O had 1 I at 1.87 Å, 2 Li at 2.00 to 2.28 Å and 1 Sc at 2.15 Å (of which 1 Li is now 3.90 Å away, 1 Sc is now 2.89 Å away and 1 I is now 2.48 Å away), and lies 1.7 Å off the site, and one Li atom has moved 1.4 Å away from the defect's site. At a charge of +2, it has 2 O at 1.26 to 1.32 Å, where O had 1 I at 1.87 Å, 2 Li at 2.00 to 2.28 Å and 1 Sc at 2.15 Å (of which 2 Li are now 2.61 to 4.04 Å away, 1 Sc is now 2.37 Å away and 1 I is now 2.69 Å away), and lies 1.8 Å off the site, and one Li atom has moved 1.3 Å away from the defect's site. At a charge of +4, it has 2 O at 1.21 Å, where O had 1 I at 1.87 Å, 2 Li at 2.00 to 2.28 Å and 1 Sc at 2.15 Å (of which 2 Li are now 2.52 to 4.20 Å away, 1 Sc is now 3.15 Å away and 1 I is now 2.37 Å away), and lies 1.9 Å off the site, and one Li atom has moved 1.4 Å away from the defect's site.", "By these energies the crystal can't form from I₂ and O₂ at 1000 K and 1 bar (−1.06 eV for I and −1.10 eV for O), so the growth that needs the least of those gases is taken, whether or not it is the best.", "At a charge of −2, but for the move of the conduction-band bottom to HSE06's, electrons are bound hardly more deeply than in the perfect crystal, if at all, and may lie on the host. So that charge isn't counted. Whether a charge more negative than 0 is stable isn't known, since that turns on an energy that this method can't give.", "These numbers aren't settled, and are only for information. With the Fermi level at the valence-band top, the formation energy came out at 13.08 eV at a charge of −1 and 16.61 eV at −2. Counted from the valence-band top, the runs put the level (0/−2) at 3.81 eV.", "The size correction reaches 2.2 eV, so the energy at a charge of +4 is less sure. The charge +1 is stable by only 0.09 eV, which is within this method's error, so it may not be stable at all. No charge more positive than +4 was calculated, though it may reach one, so a level may be missing, and the formation energy too high. Only the nearest neighbours are listed, so longer bonds may be left out. HSE06 often makes so wide a gap too narrow, by a few tenths of an eV or, in the widest, by over 2 eV, so levels may lie further from one edge or both than is given, and one just inside the true gap may be missed. The edges' error also passes into the formation energies of charged states, and of those with a shallow or localised carrier.", "With two or more holes, this defect may have a lower structure than the search found, since the atoms around it can then bond or move in more ways than were tried. So the values that this is likeliest to change aren't given, and the others are for the structures that were found."]}, "run_times": {"this_property": ["Our DFT code, r²SCAN single point (10 atoms, 98 k-points): 10 s on 4 vCPUs (Intel Xeon).", "Our DFT code, HSE06 single point with band energies (10 atoms, 4×4×4 k-mesh, bands at 1 k-point): 15 s on 16 vCPUs (Intel Xeon).", "Our DFT code, r²SCAN single point with band energies (10 atoms, 6×6×6 k-mesh, bands at 4 k-points): 16 s on 4 vCPUs (Intel Xeon).", "Our DFT code, r²SCAN DFPT Γ-point phonons, permittivity and Born charges with their ground state (10 atoms, 98 k-points, further k-points of its own for the field's response): 22 s on 16 vCPUs (Intel Xeon).", "pydefect, finite-size charge corrections, 28 runs: 1 to 3 s each on 4 vCPUs, summing to 56 s.", "Our DFT code, r²SCAN single point, 8 runs (80 atoms, 1 k-point): from 14 s (charged cell) to 41 s (spin-polarised, charged cell) on 4 vCPUs (Intel Xeon), summing to 3.1 min.", "Its runs, timed or not, include those on the perfect crystal, and any on an element, but not those behind its hull of competing phases."]}}